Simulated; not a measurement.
{"formula": "SrCa2V2O8", "space_group": "R-3", "property": "large polarons", "method": {"name": "r²SCAN, by Fröhlich's model and Feynman's solution of it, from the band masses, the Born charges and the vibrations at Γ", "program": "dft", "known_error": "In our tests on six simple semiconductors and halides, the electrons' coupling lay within 20% of the value that follows from measurements in five (listed by Devreese, arXiv:cond-mat/0004497) and was half of it in CuCl (whose measured phonon we took from memory), and holes, edges of d or f bands and compounds of Pb, Bi or Po weren't tested."}, "notes": ["Masses are in electron masses, at the polar phonons' energy from each band edge, and α is the Fröhlich coupling. The model leaves out short-range forces, which can trap a carrier whatever its α.", "Here k is in the reciprocal vectors of the cell that is given.", "The remaining notes are on the crystal's structure and ground state.", "In our tests on thirteen oxides of pentavalent V, the gap in r²SCAN was from 13% narrower than the measured one to 30% wider, and more often wider."], "structure": {"cell": {"a": 5.518, "c": 19.304}, "sites": [["Sr", "3a", 0, 0, 0], ["Ca", "6c", 0, 0, 0.1988], ["V", "6c", 0, 0, 0.4084], ["O", "6c", 0, 0, 0.3213], ["O", "18f", 0.0032, 0.427, 0.2296]], "relaxed_in": "r²SCAN", "starting_structure": "a calculated one, made by putting other elements into a structure from the Materials Project or the Crystallography Open Database and relaxing it with the learned potential PET-OMat"}, "values": {"electron_frohlich_coupling": 8.04, "electron_polaron_binding_meV": null, "electron_polaron_mass_m_e": null, "hole_frohlich_coupling": 8.0, "hole_polaron_binding_meV": null, "hole_polaron_mass_m_e": null, "mean_longitudinal_polar_phonon_meV": 46}, "ground_state": {"method": "r²SCAN", "program": "dft", "energy_above_hull_meV_per_atom": 0, "magnetic_order": "none"}, "notes_on_the_results": {"notes": ["ε∞ is 3.67 and ε₀ is 16.0, and 1/ε∞ − 1/ε₀, as a mean over directions, is 0.208. The longitudinal polar modes that screen most lie between 11 and 117 meV. One mean stands for them only roughly.", "Electrons, at the zone-boundary point k = (0.5, 0, 0.5): the conductivity mass is 4.9, and α uses ⟨√m⟩² = 4.4. Summed over the polar modes, α is 8.04, and with a mean phonon of 46 meV the length √(ħ/2mω) is 4.3 Å. The polaron is bound by 451 meV, and its mass is 200. With the band's anisotropy, the coupling adds to the polaron's mass, to first order, as α = 9.04 would in a round band. By direction and band, the masses run from about 2.6 to 11 or more, so one mass stands for them only roughly. The polaron's binding and mass count as no value, since so strongly coupled a carrier may well trap itself and hop, which a large polaron's model doesn't describe.", "Holes, at a point near k = (0.29, −0.14, 1.2): the conductivity mass is 4.1, and α uses ⟨√m⟩² = 4.3. Summed over the polar modes, α is 8.00, and with a mean phonon of 46 meV the length √(ħ/2mω) is 4.4 Å. The polaron is bound by 446 meV, and its mass is 220. With the band's anisotropy, the coupling adds to the polaron's mass, to first order, as α = 10.45 would in a round band. By direction and band, the masses run from about 1.6 to 19 or more, so one mass stands for them only roughly. The polaron's binding and mass count as no value, since so strongly coupled a carrier may well trap itself and hop, which a large polaron's model doesn't describe.", "Each band within 0.12 eV of an edge is calculated out to 0.4 Å⁻¹ from it, and interpolated smoothly between the calculated directions. The conductivity mass is from the carriers' mean squared speed in those bands, by Boltzmann's weights. Their kT is set to two fifths of the phonons' energy, so that a parabolic band's current would be carried at that energy.", "For the coupling and the range of masses, a band is taken as a parabola in each direction, which understates α and the polaron's mass where it flattens further out. Where it doesn't reach the phonons' energy, the parabola is fitted where it comes nearest to that, and is rough. In the coupling, a split-off band counts by its Boltzmann factor at 300 K, or is left out if it's over 0.04 eV away and flat in some direction. A polaron's mass is the conductivity mass times the factor that Feynman's whole solution gives for the ellipsoid that best fits its band."]}, "run_times": {"this_property": ["r²SCAN DFPT Γ-point phonons, permittivity and Born charges with their ground state (13 atoms, 4×4×4 k-mesh, further k-points of its own for the field's response): 19 s on 16 vCPUs (AMD EPYC).", "r²SCAN single point with band energies, 2 runs (13 atoms, 4×4×4 k-mesh): 9 s (bands at 189 k-points) and 9 s (bands at 393 k-points) on 16 vCPUs.", "r²SCAN single point with band energies (13 atoms, 4×4×4 k-mesh, bands at 1 k-point): 6 s on 4 vCPUs (AMD EPYC).", "Together these used 10 vCPU-minutes."]}}